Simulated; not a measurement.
{"formula": "TlPO3", "space_group": "P2_1/c", "property": "Bader charges", "method": {"name": "r²SCAN, with Bader's analysis of the density", "program": "our DFT code", "known_error": "In our tests on over 100 crystals, our DFT code's and VASP's mean charges of an element differed by 0.01 e in the median, and by about 0.3 e at most, in perchlorates, where our DFT code's match a calculation with all the electrons."}, "notes": ["Sites are numbered by element in the order of the structure's list, and are given only where an element's atoms differ by 0.05 e or more.", "A Bader charge is not an oxidation state: in a salt it's usually smaller, and in an alloy it also counts how the atoms share the space.", "Our own script averages the atoms' charges, and gives any maximum of the density on a bond between two like atoms of a non-metal or metalloid to those atoms.", "The values leave out spin–orbit coupling.", "The remaining notes are on the crystal's structure and ground state.", "The gap in r²SCAN is typically 20 to 30% too narrow, by our tests.", "With spin–orbit coupling a gap in r²SCAN is usually too narrow, so it needn't be nearer the real one than the gap without."], "values": {"mean_charges_e": {"Tl": 0.85, "P": 3.84, "O": -1.56}, "charges_of_unlike_sites_e": {"O1": -1.54, "O2": -1.54, "O3": -1.61}, "mean_basin_volumes_Å3": {"Tl": 30.0, "P": 2.9, "O": 16.3}}, "structure": {"cell": {"a": 6.299, "b": 4.273, "c": 13.092, "beta": 111.49}, "sites": [["Tl", "4e", 0.1861, 0.1615, 0.4103], ["P", "4e", 0.3585, 0.5068, 0.6819], ["O", "4e", 0.1457, 0.139, 0.1852], ["O", "4e", 0.3612, 0.6555, 0.5796], ["O", "4e", 0.4362, 0.7446, 0.282]], "relaxed_in": "r²SCAN", "starting_structure": "a calculated one from the Open Quantum Materials Database"}, "ground_state": {"method": "r²SCAN", "program": "our DFT code", "energy_above_hull_meV_per_atom": 0, "magnetic_order": "none"}, "run_times": {"this_property": ["Our DFT code, r²SCAN single point with Bader charges (20 atoms, 120 k-points): 12 s on 16 vCPUs (AMD EPYC)."]}}